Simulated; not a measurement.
{"formula": "Sc7AsS5", "space_group": "Cmcm", "property": "electric field gradients and quadrupole couplings", "method": {"name": "r²SCAN", "program": "dft", "known_error": "In our tests on 74 crystals, none a known magnet or with a U, 83 quadrupole couplings lay typically 10% from the measured ones, but small ones can be far off, and in four salts with nearly degenerate d orbitals Fe's Mössbauer splittings were mostly 1.6 to 3 times too large."}, "notes": ["The gradients are for atoms at rest. Vzz is the tensor's principal value of largest size. A coupling is the size of eQVzz/h, for the isotope's tabulated quadrupole moment Q (Stone, IAEA, INDC(NDS)-0833, 2021). A site's number counts its element's sites in the structure's order.", "The gradients are those of the magnetic state, whose order, uneven filling of the orbitals or slight distortion can give a site a gradient or an asymmetry that the structure's symmetry forbids. Where it makes a site's atoms differ, the largest is given. An NQR line leaves out the hyperfine field of that order, which would split it."], "caution": "The crystal's structure or ground state is in some doubt; see the notes after the results.", "structure": {"cell": {"a": 3.677, "b": 12.081, "c": 21.569}, "sites": [["Sc", "4c", 0, 0.4693, 0.25], ["Sc", "8f", 0, 0.0937, 0.6166], ["Sc", "8f", 0, 0.1853, 0.1782], ["Sc", "8f", 0, 0.3609, 0.5377], ["As", "4c", 0, 0.8072, 0.25], ["S", "4a", 0, 0, 0], ["S", "8f", 0, 0.2764, 0.0725], ["S", "8f", 0, 0.4511, 0.6436]], "relaxed_in": "r²SCAN", "starting_structure": "a calculated one from the Alexandria database"}, "values": {"sites": {"Sc1": {"Vzz_1e21_V_per_m2": 0.82, "asymmetry": 0.44, "isotope": "45Sc", "quadrupole_coupling_size_MHz": 4.37, "highest_NQR_line_MHz": 0.917}, "Sc2": {"Vzz_1e21_V_per_m2": 1.84, "asymmetry": 0.03, "isotope": "45Sc", "quadrupole_coupling_size_MHz": 9.8, "highest_NQR_line_MHz": 2.1}, "Sc3": {"Vzz_1e21_V_per_m2": -1.42, "asymmetry": 0.35, "isotope": "45Sc", "quadrupole_coupling_size_MHz": 7.56, "highest_NQR_line_MHz": 1.6}, "Sc4": {"Vzz_1e21_V_per_m2": -0.96, "asymmetry": 0.08, "isotope": "45Sc", "quadrupole_coupling_size_MHz": 5.1, "highest_NQR_line_MHz": 1.09}, "As": {"Vzz_1e21_V_per_m2": 9.07, "asymmetry": 0.73, "Vzz_axis": "along c", "isotope": "75As", "quadrupole_coupling_size_MHz": 68.2, "highest_NQR_line_MHz": 37.0}, "S1": {"Vzz_1e21_V_per_m2": 0.84, "asymmetry": 0.02, "isotope": "33S", "quadrupole_coupling_size_MHz": 1.41, "highest_NQR_line_MHz": 0.703}, "S2": {"Vzz_1e21_V_per_m2": -0.82, "asymmetry": 0.49, "isotope": "33S", "quadrupole_coupling_size_MHz": 1.38, "highest_NQR_line_MHz": 0.718}, "S3": {"Vzz_1e21_V_per_m2": -1.25, "asymmetry": 0.03, "isotope": "33S", "quadrupole_coupling_size_MHz": 2.09, "highest_NQR_line_MHz": 1.05}}}, "ground_state": {"method": "r²SCAN", "program": "dft", "energy_above_hull_meV_per_atom": 9, "magnetic_order": "ferromagnetic", "kind_of_order_is_decided_in_this_method": false}, "notes_on_the_results": {"notes": ["By Löwdin's projections, As's p orbital along the axis of Vzz holds 1.36 electrons, and the two across it 1.39 each on average. These counts move charge from anions to cations, so they compare only between sites with like neighbours, and to about 0.03 electron. In our tests an imbalance of under 0.2 electron followed the gradient poorly.", "At Sc1, Sc2, Sc3, Sc4, S1, S2 and S3, a coarser mesh of k-points may change the gradient by up to a quarter, or by 0.04 × 10²¹ V/m² where it is small.", "The remaining notes are on the crystal's structure and ground state.", "The magnetic order is undecided, since a rougher run with opposed spins, which are slight within the atomic spheres, ended near or below parallel spins and wasn't followed up. DFT often gives a metal weak moments that the real one lacks, so this one's may not be real."]}, "run_times": {"this_property": ["r²SCAN single point with electric field gradients, 2 runs (26 atoms, spin-polarised): 74 s (160 k-points) and 2.0 min (300 k-points) on 16 vCPUs (AMD EPYC).", "r²SCAN single point (26 atoms, 216 k-points, spin-polarised): 1.7 min on 16 vCPUs (AMD EPYC).", "Together these used 79 vCPU-minutes."]}}